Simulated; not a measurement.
{"step": "SiH3N(CH3)2* → SiH2N(CH3)2* + H*", "covered_by": "N(CH3)2*, 4 in the cell, or 3.5 a nm²", "face": "NiSi₂(111)", "about": "Part of a network of reactions for the thermal atomic layer deposition of NiSi2 on itself. The slab was cut from the crystal at rev-vdW-DF2's lattice (a = 5.437 Å), and is 10.9 Å thick, with its lowest 50% of atoms held and Si outermost. In rev-vdW-DF2 it had the lowest surface energy of 18 endings of 9 low-index faces that aren't polar, each in its smallest cell, at chemical potentials midway between those of the film's equilibria with its two neighbouring solids. In rev-vdW-DF2's tests of this slab with Cl, CO and an adatom, a finer k-mesh than the energies' moved an energy of adsorption by up to 0.02 eV (2.5%), a wider cell (where the site was the same) by 0.009 eV (1.1%), and more held layers by 0.01 eV (1.2%), where the percentages are of those energies' mean size.", "method": "Plane-wave PAW DFT in our DFT code. rev-vdW-DF2 made the structures and vibrations, from starts that learned potentials proposed, and r²SCAN+rVV10, optB88-vdW and RPBE are single points on those structures. optB88-vdW is close kin to rev-vdW-DF2, so their agreement shows little. RPBE has no dispersion, so it binds large fragments too weakly, to the slab and to each other. A star marks what is adsorbed. Energies are electronic, with no zero-point energy unless they say so. PET-MAD ran with D3 dispersion. The slab is Ni36Si72, with its lowest 54 atoms held, in a cell of 1.15 nm² by 30 Å, with a dipole correction. Its k-mesh is 2×2 shifted for structures and 3×3 shifted for energies, which are extrapolated from a Gaussian smearing of 0.2 eV. Each energy had a search for lower electronic states. rev-vdW-DF2's also tested for a magnet, and the other methods have spin only where it found one. In a bond or a structure the slab's atoms are marked (s) and the layer's (l), and z is from the slab's highest atom under the layer alone. Atoms count as bonded within 1.22 times the sum of their covalent radii plus 0.1 Å, and hollows of different stacking aren't told apart. Wavenumbers are with the slab held still, so by the reduced mass the stretch of a bond to one of its atoms is too low, by up to about half where that atom is much the lighter. The layer is held still too, so the stretch of a heavy atom's bond to one of its light atoms can be several times too low. The layer's copies are spectators, and whatever the equation names is added to them. Every structure has that same count, which stay whole on the slab but are arranged anew, and its energy is taken against the layer alone, as its own search arranged it, which needn't be the lowest way. What is added can squeeze the spectators into the rest of a small cell, which can cost more than on a wide face at this coverage. Only a metal atom that is added, bare or in a complex, may bond to spectators, and not if one of its ligands is their like. Any other bond to one counts as another species, and so as another step. Whether such a layer would form, or last at a process's temperature, isn't tested here. Each reactant and product is at its lowest found, in a cell of its own with the whole layer. But SiH3N(CH3)2* was sought by landing the free molecule, so a lower form may lie behind a barrier. A path may pass through such a form, and the values still count from the given one.", "the_layer_alone_in_rev-vdW-DF2": {"copies_by_their_bonds": {"N to 1 Si": 4}}, "search": "The learned potential PET-MAD began 18 scans and 40 guesses with the bonds half made, tried tops in 80 further arrangements of the spectators, and refined the lowest. DFT tried 3 of its lowest paths, and a lower one may exist. Moves between sites, of the spectators too, are taken to be faster than the step.", "known_errors": ["Against 15 barriers of small molecules on Ru, Rh, Ir and NiAl, derived from measurements (three are those of functionals that match molecular beams, one of them RPBE), the mean absolute error was 0.41 eV (46% of the mean size) in rev-vdW-DF2, 0.50 (55%) in r²SCAN+rVV10, 0.35 (39%) in optB88-vdW and 0.16 (18%) in RPBE. On average rev-vdW-DF2 put the 7 from the gas 0.56 eV (77%) too low, the 5 splittings on the surface 0.29 eV (31%) too low and the 3 recombinations 0.28 eV (22%) too high. In rev-vdW-DF2, 29 differences between them of over 0.2 eV (0.87 on average) were 58% off, and 86% had the right sign. So rev-vdW-DF2 missed our pass mark (0.2 eV and 25%, with differences under 50% off and 85% right in sign). RPBE met it. Trends between faces are barely tested. No measured case had a halogen, a precursor or a large ligand, or was on Mo or a silicide.", "That check is of clean faces. Among spectators only two values were checked, water's binding among O on Ru and CO's barrier to burning among O on Rh (with 0.44 of a layer, against the measured 0.5), and the mean absolute error was 0.18 eV (20% of the mean size) in rev-vdW-DF2, 0.33 (37%) in r²SCAN+rVV10, 0.18 (21%) in optB88-vdW and 0.27 (30%) in RPBE. These are too few for a pass.", "A lower arrangement may exist. A fragment that is no step's reactant has seldom had such a start.", "Of 161 random states and tops on covered faces, a search twice as long from another seed found one lower by over 0.1 eV for 29 (18%), by 1.12 eV at most, and only a higher one for 25. It found one for 1 of the 2 that had none.", "In 14 random cases with no spin in the narrower cells, VASP's r²SCAN+rVV10 gave the saddles' heights over their two ends within 0.008 eV of this program's on average (1.0% of their mean size), and 0.04 eV at worst."], "outcome": "The top is a saddle that was converged on DFT's forces, with a negative curvature along its mode. DFT relaxations from its two sides gave the structures before and after it. Those could stop at 0.05 eV/Å, so either may be a shelf and no true minimum.", "top_above_the_reactants_eV": {"covered": {"rev-vdW-DF2": 0.84, "r²SCAN+rVV10": 0.83, "optB88-vdW": 0.9, "RPBE": 1.33, "range": "0.50 eV, 51% of their mean size (0.07 eV without RPBE)"}, "clean": {"rev-vdW-DF2": 0.28, "r²SCAN+rVV10": 0.29, "optB88-vdW": 0.33, "RPBE": 0.32}}, "top_above_the_free_molecule_eV": {"covered": {"rev-vdW-DF2": 0.37, "r²SCAN+rVV10": 0.34, "optB88-vdW": 0.26, "RPBE": 1.82, "range": "1.56 eV, 224% of their mean size (0.11 eV without RPBE)", "signs": "agree"}, "clean": {"rev-vdW-DF2": -0.65, "r²SCAN+rVV10": -0.77, "optB88-vdW": -0.64, "RPBE": 0.48}}, "rise_of_the_top_from_the_clean_face_eV": {"rev-vdW-DF2": 1.02, "r²SCAN+rVV10": 1.11, "optB88-vdW": 0.9, "RPBE": 1.33, "range": "0.43 eV, 39% of their mean size (0.21 eV without RPBE)", "signs": "agree"}, "rates": {"about": "By transition-state theory, at kT/h over the highest in free energy of the top and the two sides, with no tunnelling, diffusion or count of equivalent paths. Where two fragments meet, a constant is per site, and is to be multiplied by both coverages. The adsorbate's atoms vibrate harmonically on a rigid slab, with imaginary modes and those under 50 cm⁻¹ raised to that, which understates the entropy of what is loosely bound. They leave out the layer's own vibrations and the entropy of its arrangements. The products apart have no energy here, so no rise to them is counted.", "°C": [200, 300, 400], "forward": {"rev-vdW-DF2_zero_point_change_to_the_top_eV": -0.06, "rev-vdW-DF2_prefactor_over_the_top_at_300_°C_per_s": "6.1e+10", "log10_rate_constant_per_s": {"rev-vdW-DF2": [2.5, 3.9, 4.9], "r²SCAN+rVV10": [2.6, 4.0, 5.0], "optB88-vdW": [1.8, 3.4, 4.5], "RPBE": [-2.7, -0.4, 1.3], "range": [5.3, 4.4, 3.7], "range_without_RPBE": [0.8, 0.6, 0.5]}}, "from_the_gas": {"about": "Of an ideal gas that is trapped at every collision, and then either leaves or takes this step, on 15 sites a nm². It assumes a free way to where the path begins, which may be a ready hole in the layer, so the real chance may be orders of magnitude lower.", "collisions_per_site_and_s_at_10_Pa": [9300.0, 8500.0, 7800.0], "log10_chance_per_collision_if_the_way_in_is_free": {"rev-vdW-DF2": [-9.1, -8.4, -7.8], "r²SCAN+rVV10": [-8.8, -8.1, -7.6], "optB88-vdW": [-8.0, -7.4, -7.0], "RPBE": [-24.5, -21.1, -18.6], "range": [16.5, 13.7, 11.6], "range_without_RPBE": [1.1, 1.0, 0.8]}}}, "in_rev-vdW-DF2": {"apart": {"SiH3N(CH3)2*": "it lies clear of the slab"}, "along_the_path": {"before": {"eV_against_the_top_on_the_structures_mesh": -0.76, "parting_Si10–H13_Å": 1.49, "bonded": "it lies clear of the slab"}, "top": {"eV_against_the_top_on_the_structures_mesh": 0.0, "parting_Si10–H13_Å": 1.75, "bonded": "Si to 1 Si; H to 1 Si"}, "after": {"eV_against_the_top_on_the_structures_mesh": -0.49, "parting_Si10–H13_Å": 3.19, "bonded": "Si to 1 Si; H to 1 Si"}}, "at_the_top": {"bonds_to_the_slab_Å": {"Si10–Si(s)": [2.7], "H13–Si(s)": [1.75]}, "own_bonds_Å": {"C1–N5": 1.45, "N5–C6": 1.45, "N5–Si10": 1.75, "Si10–H11": 1.51, "Si10–H12": 1.51, "Si10–H13": 1.75}, "bader_charge_e": -0.28, "bader_charges_e": {"C1": 0.35, "N5": -1.41, "C6": 0.35, "Si10": 2.27}, "work_function_eV": {"the_layer_alone": 3.8, "with_it": 3.87}, "wavenumbers_cm-1": "304i 72 89 98 130 158 188 205 249 283 369 410 474 625 665 824 905 971 978 1052 1084 1122 1156 1201 1256 1389 1413 1424 1434 1446 1466 2021 2053 2856 2865 2894 2930 3013 3018", "to_the_nearest_spectators_Å": ["H7–H(l) 2.33", "H12–H(l) 2.41", "Si10–H(l) 2.73"], "structure_Å": "C1 0.00 0.00 4.70; H2 -0.62 0.24 5.59; H3 0.98 0.49 4.85; H4 0.15 -1.09 4.68; N5 -0.63 0.45 3.47; C6 -0.82 1.89 3.45; H7 -1.06 2.24 2.44; H8 -1.63 2.21 4.14; H9 0.10 2.40 3.78; Si10 -1.35 -0.67 2.34; H11 -0.74 -1.92 2.94; H12 -2.83 -0.92 2.46; H13 -1.73 0.65 1.26; Si(s) -0.77 -1.81 -0.04; Si(s) -2.54 1.35 -0.13; H(l) -2.45 3.97 1.72; H(l) -4.36 0.82 1.78; H(l) -2.21 -3.21 1.87"}}, "notes": ["SiH3N(CH3)2* is bound differently on the clean face (N to 1 Si), so the two faces' values are of unlike states.", "The two faces' tops are bound in unlike ways, so their difference includes a change of path.", "In RPBE the reactant lies above the free molecule at this structure, so barriers and rates from that state mean little there."], "run_times": ["a search for a fragment's layers with the learned potential PET-MAD (189 atoms): 6,676 s on 16 vCPUs (AMD EPYC).", "anneals by molecular dynamics, and relaxations with a learned potential, and not DFT (144 atoms): 36 s on one shared H100.", "relaxations with a learned potential, and not DFT (144 atoms): 2 s on one shared H100.", "rev-vdW-DF2 relaxation of a slab in our DFT code, 4 runs (144 atoms): 121 to 403 s each on 16 vCPUs (AMD EPYC, Intel Xeon).", "rev-vdW-DF2 single point on a slab in our DFT code, with a search for lower electronic states, 4 runs (144 to 157 atoms): 51 to 334 s each on 16 vCPUs (AMD EPYC, Intel Xeon).", "a search for a fragment's poses with the learned potential PET-MAD (121 atoms): 1,033 s on 16 vCPUs (AMD EPYC).", "a search for a step's saddles with the learned potential PET-MAD, 2 runs (121 to 157 atoms): 1,225 to 3,994 s each on 16 vCPUs (AMD EPYC).", "a search for a fragment's poses among spectators with the learned potential PET-MAD (157 atoms): 1,162 s on 16 vCPUs (Intel Xeon).", "rev-vdW-DF2 search for a saddle and its ends in our DFT code, with the learned potential PET-MAD choosing the steps (157 atoms): 1,885 s on 16 vCPUs (Intel Xeon).", "r²SCAN+rVV10 single point on a slab in our DFT code, with a search for lower electronic states, 2 runs (144 to 157 atoms): 384 to 678 s each on 16 vCPUs (Intel Xeon).", "optB88-vdW single point on a slab in our DFT code, with a search for lower electronic states, 2 runs (144 to 157 atoms): 58 to 68 s each on 16 vCPUs (AMD EPYC).", "RPBE single point on a slab in our DFT code, with a search for lower electronic states, 2 runs (144 to 157 atoms): 57 to 65 s each on 16 vCPUs (AMD EPYC).", "rev-vdW-DF2 force constants of an adsorbate by finite differences in our DFT code, 3 runs (157 atoms): 767 to 1,372 s each on 16 vCPUs (Intel Xeon)."]}